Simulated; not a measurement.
{"material": "amorphous Cu₃₄Zr₂₃P₂₂Fe₂₁", "nominal_atomic_percent": {"Cu": 34.0, "Fe": 21.0, "P": 22.0, "Zr": 23.0}, "how_its_cells_were_made": "The learned potential PET-OMat-S 1.0 cooled 6 melts of about 100 atoms (starting temperature 1900 to 2100 K) at 20 to 23 K/ps, with its pressure corrected to DFT's, to 45% of their starting temperature, and then to 300 K in a few ps. VASP, in r²SCAN at one k-point, with collinear spin from a ferromagnetic start, then relaxed each glass's atoms and volume at 0 K. So fast a quench leaves more disorder than a real glass has, and the composition may really crystallise or unmix.", "cell": "Number 6 of 6. One cell's values scatter about the glass's.", "atoms_in_the_cell": {"Cu": 34, "Fe": 21, "P": 22, "Zr": 23}, "structure": {"method": "A learned potential's quench, relaxed in r²SCAN by VASP.", "cubic_cell_side_angstrom": 11.355, "positions_angstrom": {"Cu": [[8.39, 7.14, 8.1], [4.38, 7.7, 4.85], [1.63, 4.19, 6.91], [2.13, 0.6, 9.25], [10.85, 5.5, 0.01], [9.68, 1.4, 7.5], [6.67, 8.37, 4.16], [5.56, 1.72, 2.0], [3.39, 2.3, 3.15], [0.47, 0.08, 7.38], [10.22, 1.13, 0.27], [10.2, 5.41, 8.9], [9.37, 2.73, 5.33], [8.45, 0.91, 9.72], [1.1, 0.7, 0.23], [3.38, 9.55, 3.65], [6.33, 0.34, 8.25], [8.95, 7.29, 5.09], [5.32, 5.49, 5.72], [5.47, 3.84, 3.88], [10.59, 3.94, 7.07], [2.74, 8.86, 1.42], [2.77, 10.45, 10.99], [7.59, 0.88, 6.2], [9.42, 3.36, 11.17], [2.66, 0.05, 2.05], [6.64, 7.54, 6.4], [6.22, 5.85, 8.16], [4.44, 10.29, 9.08], [3.83, 3.33, 5.94], [7.19, 5.9, 4.03], [10.8, 11.22, 9.58], [8.84, 3.38, 8.68], [2.12, 7.35, 3.22]], "Fe": [[3.09, 3.27, 8.93], [9.17, 9.4, 3.46], [0.42, 3.07, 0.63], [1.72, 9.37, 8.75], [6.02, 1.08, 10.81], [0.35, 2.17, 5.81], [2.88, 5.57, 4.86], [7.78, 1.5, 0.88], [5.84, 7.95, 9.57], [6.72, 10.24, 10.14], [0.37, 7.62, 1.33], [0.19, 9.79, 0.19], [6.86, 7.64, 0.51], [2.58, 6.49, 0.4], [4.05, 1.0, 7.26], [10.71, 7.06, 6.98], [5.32, 1.5, 5.17], [6.44, 3.68, 0.8], [9.51, 0.29, 4.65], [10.24, 9.43, 5.61], [3.51, 8.14, 9.95]], "P": [[7.37, 8.99, 2.17], [1.58, 6.46, 6.56], [3.15, 10.17, 7.17], [8.01, 8.36, 10.04], [7.13, 5.6, 1.61], [0.25, 11.33, 5.06], [1.95, 1.95, 7.42], [1.91, 3.44, 4.57], [9.39, 0.83, 2.4], [1.5, 8.19, 10.74], [4.42, 3.89, 1.77], [4.13, 4.92, 7.76], [11.01, 7.88, 3.85], [10.65, 4.49, 2.14], [11.0, 9.3, 7.76], [7.06, 3.0, 5.3], [4.65, 7.67, 0.37], [4.6, 0.14, 3.44], [4.41, 1.48, 9.37], [7.99, 9.91, 5.47], [2.04, 4.26, 10.82], [7.29, 2.94, 10.26]], "Zr": [[3.96, 7.58, 7.51], [6.02, 3.03, 7.85], [5.29, 10.23, 1.03], [8.31, 5.07, 6.47], [1.53, 8.86, 5.65], [4.77, 6.38, 2.56], [3.3, 2.1, 0.22], [0.26, 10.17, 2.75], [11.27, 5.35, 4.68], [7.89, 5.56, 10.34], [1.59, 6.07, 9.07], [0.22, 2.75, 9.33], [5.41, 10.25, 5.96], [9.23, 6.89, 2.18], [1.96, 4.69, 2.16], [8.35, 3.47, 2.9], [2.62, 0.63, 5.13], [8.88, 10.15, 0.46], [4.61, 5.27, 10.49], [8.55, 10.08, 7.98], [0.26, 2.05, 3.09], [10.48, 7.94, 9.92], [7.19, 11.34, 3.37]]}}, "density": {"method": "The volume that VASP's r²SCAN gave after the learned potential's quench.", "known_error": "Against 31 measured amorphous metals it was 3% high on average, and its root-mean-square error in a change was 9%.", "g_per_cm3": 6.93}}